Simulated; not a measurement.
{"series": "AlH(CH3)2* → Al(CH3)2* + H* on γ-TiAl(110)", "what_changes": "the layer that covers the face", "about": "These values are gathered from the members' own records, and the series may have further members that aren't given here. A pair of members is compared in the methods that have both. The methods disagree on it if two put it in opposite orders, each by more than any stated margin, and it's otherwise too close to tell if one is within that margin. Signs are counted likewise. A percentage is null where the mean size is within the margin. Agreement between methods doesn't show that they're right.", "quantities": [{"quantity": "the top above the free molecule, in eV", "methods_and_checks": ["Plane-wave PAW DFT. rev-vdW-DF2 made the structures and vibrations, from starts that learned potentials proposed, and r²SCAN+rVV10, optB88-vdW and RPBE are single points on those structures. optB88-vdW is close kin to rev-vdW-DF2, so their agreement shows little. RPBE has no dispersion, so it binds large fragments too weakly, to the slab and to each other. A star marks what is adsorbed. Energies are electronic, with no zero-point energy unless they say so. PET-MAD ran with D3 dispersion. A covered cell keeps its whole layer, and no barrier to getting through that is counted. Against 15 barriers of small molecules on Ru, Rh, Ir and NiAl, derived from measurements (three are those of functionals that match molecular beams, one of them RPBE), the mean absolute error was 0.41 eV (46% of the mean size) in rev-vdW-DF2, 0.50 (55%) in r²SCAN+rVV10, 0.35 (39%) in optB88-vdW and 0.16 (18%) in RPBE. On average rev-vdW-DF2 put the 7 from the gas 0.56 eV (77%) too low, the 5 splittings on the surface 0.29 eV (31%) too low and the 3 recombinations 0.28 eV (22%) too high. In rev-vdW-DF2, 29 differences between them of over 0.2 eV (0.87 on average) were 58% off, and 86% had the right sign. So rev-vdW-DF2 missed our pass mark (0.2 eV and 25%, with differences under 50% off and 85% right in sign). RPBE met it. Trends between faces are barely tested. No measured case had a halogen, a precursor or a large ligand, or was on Mo or a silicide. That check is of clean faces. Among spectators only two values were checked, water's binding among O on Ru and CO's barrier to burning among O on Rh (with 0.44 of a layer, against the measured 0.5), and the mean absolute error was 0.18 eV (20% of the mean size) in rev-vdW-DF2, 0.33 (37%) in r²SCAN+rVV10, 0.18 (21%) in optB88-vdW and 0.27 (30%) in RPBE. These are too few for a pass."], "members": [{"member": "none", "rev-vdW-DF2": -1.55, "r²SCAN+rVV10": -1.79, "optB88-vdW": -1.45, "RPBE": -0.81}, {"member": "CH3CH(CH3)O*, 5 in the cell, or 3.7 a nm²", "note": "On the lowest proposed path DFT found no saddle, and its start relaxed straight to the products. Its own record lists doubts. ", "rev-vdW-DF2": -0.86, "r²SCAN+rVV10": -1.14, "optB88-vdW": -0.86, "RPBE": 0.61}, {"member": "N(CH3)2*, 6 in the cell, or 4.4 a nm²", "note": "Its own record lists doubts. ", "rev-vdW-DF2": -0.74, "r²SCAN+rVV10": -1.03, "optB88-vdW": -0.75, "RPBE": 0.84}, {"member": "Br*, 10 in the cell, or 7.3 a nm²", "note": "Its own record lists doubts. ", "r²SCAN+rVV10": -0.75, "optB88-vdW": -0.51, "RPBE": 0.66}, {"member": "I*, 10 in the cell, or 7.3 a nm²", "note": "Its own record lists doubts. ", "rev-vdW-DF2": -0.68, "r²SCAN+rVV10": -0.81, "optB88-vdW": -0.75, "RPBE": 0.2}, {"member": "Cl*, 12 in the cell, or 8.8 a nm²", "note": "Its own record lists doubts. ", "rev-vdW-DF2": -0.88, "r²SCAN+rVV10": -0.93, "optB88-vdW": -0.96, "RPBE": -0.09}, {"member": "Al*, 24 in the cell, or 17.5 a nm²", "note": "Its own record lists doubts.", "rev-vdW-DF2": -0.86, "r²SCAN+rVV10": -0.94, "optB88-vdW": -0.88, "RPBE": -0.31}, {"member": "F*, 24 in the cell, or 17.5 a nm²", "note": "Its own record lists doubts. ", "r²SCAN+rVV10": -0.15, "optB88-vdW": -0.28, "RPBE": 0.91}, {"member": "Ti*, 26 in the cell, or 19.0 a nm²", "note": "On the lowest proposed path DFT found no saddle, and its start relaxed straight to the products. Its own record lists doubts. ", "r²SCAN+rVV10": -5.32, "optB88-vdW": -4.59, "RPBE": -3.79}]}]}